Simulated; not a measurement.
{"formula": "C14H16AuS6", "space_group": "P-1", "property": "Bader charges", "method": {"name": "r²SCAN+rVV10, with Bader's analysis of the density", "program": "our DFT code", "known_error": "In our tests on over 100 crystals, our DFT code's and VASP's mean charges of an element differed by 0.01 e in the median, and by about 0.3 e at most, in perchlorates, where our DFT code's match a calculation with all the electrons."}, "notes": ["Sites are numbered by element in the order of the structure's list, and are given only where an element's atoms differ by 0.05 e or more.", "A Bader charge is not an oxidation state: in a salt it's usually smaller, and in an alloy it also counts how the atoms share the space.", "Our own script averages the atoms' charges, and gives any maximum of the density on a bond between two like atoms of a non-metal or metalloid to those atoms.", "Electrons between the atoms, as in an electride, count as an atom's unless the density has a maximum there.", "The values leave out spin–orbit coupling."], "structure": {"cell": {"a": 6.016, "b": 7.336, "c": 10.321, "alpha": 99.57, "beta": 98.37, "gamma": 109.12}, "sites": [["Au", "1a", 0, 0, 0], ["C", "2i", 0.1667, 0.951, 0.3903], ["C", "2i", 0.2969, 0.5608, 0.5866], ["C", "2i", 0.3383, 0.9483, 0.3004], ["C", "2i", 0.3672, 0.9521, 0.8221], ["C", "2i", 0.3995, 0.1523, 0.8411], ["C", "2i", 0.5069, 0.6864, 0.7039], ["C", "2i", 0.4829, 0.1049, 0.2586], ["H", "2i", 0.0646, 0.0435, 0.3642], ["H", "2i", 0.0377, 0.8028, 0.3819], ["H", "2i", 0.1262, 0.5594, 0.6117], ["H", "2i", 0.262, 0.0111, 0.4959], ["H", "2i", 0.2904, 0.4081, 0.5624], ["H", "2i", 0.3145, 0.62, 0.4967], ["H", "2i", 0.3228, 0.3156, 0.3201], ["H", "2i", 0.488, 0.6218, 0.792], ["S", "2i", 0.1647, 0.7902, 0.8909], ["S", "2i", 0.2398, 0.2668, 0.9273], ["S", "2i", 0.3807, 0.7294, 0.2392]], "relaxed_in": "r²SCAN+rVV10", "starting_structure": "a measured one from the Crystallography Open Database"}, "values": {"mean_charges_e": {"Au": 0.42, "C": -0.1, "H": 0.02, "S": 0.1}, "charges_of_unlike_sites_e": {"C1": 0.0, "C2": -0.01, "C3": -0.21, "C4": -0.16, "C5": -0.39, "C6": 0.04, "C7": 0.04, "S1": -0.01, "S2": 0.05, "S3": 0.25}, "mean_basin_volumes_Å3": {"Au": 20.6, "C": 9.4, "H": 6.6, "S": 25.8}}, "ground_state": {"method": "r²SCAN+rVV10", "program": "our DFT code", "energy_above_hull_meV_per_atom": 110, "magnetic_order": "none"}, "notes_on_the_results": {"notes": ["The remaining notes are on the crystal's structure and ground state.", "Its volume ends 6% smaller than in the measured structure from which it began. The calculation leaves out thermal and zero-point expansion.", "The ground state's Fermi level lies about 0.3 eV below a gap of about 0.4 eV, with 1 hole between them for every 37 atoms."]}, "run_times": {"this_property": ["Our DFT code, r²SCAN+rVV10 single point with Bader charges (37 atoms, 252 k-points): 40 s on 16 vCPUs (AMD EPYC)."]}}